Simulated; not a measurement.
{"series": "Ge on S's site in different crystals", "what_changes": "the host, in order of its band gap", "about": "These values are gathered from the members' own records, and the series may have further members that aren't given here. A pair of members is compared in the methods that have both. The methods disagree on it if two put it in opposite orders, each by more than any stated margin, and it's otherwise too close to tell if one is within that margin. Signs are counted likewise. A percentage is null where the mean size is within the margin. Agreement between methods doesn't show that they're right.", "quantities": [{"quantity": "the donor level, at which it stops being positive, in eV below the conduction-band bottom", "methods_and_checks": ["Each member is one guest atom in a supercell at one k-point, corrected for the cell's size, and usually by a larger cell in r²SCAN, which in narrow gaps has four. With VASP its structures were searched for in PBEsol and relaxed in r²SCAN, with rVV10 where that is named. The hybrids HSE06 and DD-RSH-CAM, in our DFT code, start mainly from those and from each other's, and r²SCAN's levels are set against HSE06's band edges, so the three aren't independent. Spin–orbit coupling is left out. Where an element has several sites, members may be on different ones. A value that isn't settled is left out, and the members' own records have further doubts. On 104 measured levels r²SCAN was 14% of the gap off on average, which passed our mark. It missed on 3d metals on a site and in Ge. On 105 measured levels HSE06 was 13% of the gap off on average, which passed our mark. It missed on 3d metals on a site, on interstitials and in Ge. On 98 measured levels DD-RSH-CAM was 16% of the gap off on average, which passed our mark. It missed on 3d metals on a site, on interstitials, in Ge, on single acceptors, on interstitial hydrogen and on 3d metals. The tests of the method as it's run here weren't blind: the calculation, and our rules for which values count, were refined after results on those cases had been seen, though nothing was fitted to them. In earlier blind tests against measurement, all three passed our mark on hydrogen and missed it on single donors, and r²SCAN passed it on 3d metals and missed it on single acceptors. A level in the gap is never negative, so the tally of signs says nothing here."], "members": [{"member": "PbS (Fm-3m)", "note": "It is (+2/−1) in HSE06. None is counted, though there may be one, in r²SCAN+rVV10 and DD-RSH-CAM.", "HSE06": 0.72}, {"member": "MoS2 (P6_3/mmc)", "note": "None was found in HSE06 and DD-RSH-CAM. None is counted, though there may be one, in r²SCAN+rVV10."}, {"member": "MoS2 (R3m)", "note": "None was found in each method. It has no larger supercell."}, {"member": "WS2 (P6_3/mmc)", "note": "None was found in HSE06 and DD-RSH-CAM. None is counted, though there may be one, in r²SCAN+rVV10."}, {"member": "HfS2 (P-3m1)", "note": "It is (+4/0) in each method. It was also given starting structures that our other runs suggested, which other members may have lacked.", "r²SCAN+rVV10": 0.69, "HSE06": 0.62, "DD-RSH-CAM": 0.68}, {"member": "Sb2S3 (Pnma)", "note": "It is (+2/0) in each method.", "r²SCAN+rVV10": 0.88, "HSE06": 0.85, "DD-RSH-CAM": 0.83}, {"member": "CdS (F-43m)", "note": "It is (+2/0) in HSE06 and DD-RSH-CAM.", "r²SCAN": 1.14, "HSE06": 1.04, "DD-RSH-CAM": 1.24}, {"member": "CdS (P6_3mc)", "r²SCAN+rVV10": 1.18, "HSE06": 1.04, "DD-RSH-CAM": 1.22}, {"member": "Zn4SeS3 (P-43m)", "r²SCAN": 2.19, "HSE06": 2.14, "DD-RSH-CAM": 2.39}, {"member": "ZnS (F-43m)", "r²SCAN": 2.17, "HSE06": 2.07, "DD-RSH-CAM": 2.31}], "agreement": {"margin": 0.05, "all methods": {"on_each_member's_sign": {"agree": 6, "disagree": 0}, "on_each_pair's_order": {"agree": 13, "disagree": 0, "too_close_to_tell": 2}}, "DD-RSH-CAM against HSE06": {"on_each_member's_sign": {"agree": 6, "disagree": 0}, "on_each_pair's_order": {"agree": 14, "disagree": 0, "too_close_to_tell": 1}, "mean_difference": 0.152, "mean_absolute_difference_as_percent_of_the_mean_size": 12.2, "mean_absolute_difference_in_changes_between_members_as_percent_of_their_mean_size": 17.0}, "r²SCAN+rVV10 against HSE06": {"on_each_member's_sign": {"agree": 3, "disagree": 0}, "on_each_pair's_order": {"agree": 3, "disagree": 0}, "mean_difference": 0.08, "mean_absolute_difference_as_percent_of_the_mean_size": 9.6, "mean_absolute_difference_in_changes_between_members_as_percent_of_their_mean_size": 26.2}, "r²SCAN against HSE06": {"on_each_member's_sign": {"agree": 3, "disagree": 0}, "on_each_pair's_order": {"agree": 2, "disagree": 0, "too_close_to_tell": 1}, "mean_difference": 0.0833, "mean_absolute_difference_as_percent_of_the_mean_size": 4.8, "mean_absolute_difference_in_changes_between_members_as_percent_of_their_mean_size": 4.5}}}, {"quantity": "the acceptor level, at which it turns negative, in eV above the valence-band top", "methods_and_checks": ["Each member is one guest atom in a supercell at one k-point, corrected for the cell's size, and usually by a larger cell in r²SCAN, which in narrow gaps has four. With VASP its structures were searched for in PBEsol and relaxed in r²SCAN, with rVV10 where that is named. The hybrids HSE06 and DD-RSH-CAM, in our DFT code, start mainly from those and from each other's, and r²SCAN's levels are set against HSE06's band edges, so the three aren't independent. Spin–orbit coupling is left out. Where an element has several sites, members may be on different ones. A value that isn't settled is left out, and the members' own records have further doubts. On 104 measured levels r²SCAN was 14% of the gap off on average, which passed our mark. It missed on 3d metals on a site and in Ge. On 105 measured levels HSE06 was 13% of the gap off on average, which passed our mark. It missed on 3d metals on a site, on interstitials and in Ge. On 98 measured levels DD-RSH-CAM was 16% of the gap off on average, which passed our mark. It missed on 3d metals on a site, on interstitials, in Ge, on single acceptors, on interstitial hydrogen and on 3d metals. The tests of the method as it's run here weren't blind: the calculation, and our rules for which values count, were refined after results on those cases had been seen, though nothing was fitted to them. In earlier blind tests against measurement, all three passed our mark on hydrogen and missed it on single donors, and r²SCAN passed it on 3d metals and missed it on single acceptors. A level in the gap is never negative, so the tally of signs says nothing here."], "members": [{"member": "PbS (Fm-3m)", "note": "It is (+2/−1) in HSE06. It isn't settled in r²SCAN+rVV10 and DD-RSH-CAM.", "HSE06": 0.08}, {"member": "MoS2 (P6_3/mmc)", "note": "A spread carrier makes it less sure in HSE06 and DD-RSH-CAM. It isn't settled in r²SCAN+rVV10.", "HSE06": 0.17, "DD-RSH-CAM": 0.22}, {"member": "MoS2 (R3m)", "note": "It has no larger supercell.", "r²SCAN+rVV10": 0.25, "HSE06": 0.13, "DD-RSH-CAM": 0.16}, {"member": "WS2 (P6_3/mmc)", "note": "A spread carrier makes it less sure in HSE06 and DD-RSH-CAM. It isn't settled in r²SCAN+rVV10.", "HSE06": 0.12, "DD-RSH-CAM": 0.2}, {"member": "HfS2 (P-3m1)", "note": "It was also given starting structures that our other runs suggested, which other members may have lacked.", "r²SCAN+rVV10": 1.36, "HSE06": 1.43, "DD-RSH-CAM": 1.54}, {"member": "Sb2S3 (Pnma)", "note": "It is (0/−2) in each method.", "r²SCAN+rVV10": 1.25, "HSE06": 1.27, "DD-RSH-CAM": 1.27}, {"member": "CdS (F-43m)", "r²SCAN": 1.68, "HSE06": 1.73, "DD-RSH-CAM": 2.14}, {"member": "CdS (P6_3mc)", "r²SCAN+rVV10": 1.64, "HSE06": 1.71, "DD-RSH-CAM": 2.12}, {"member": "Zn4SeS3 (P-43m)", "r²SCAN": 1.83, "HSE06": 1.88, "DD-RSH-CAM": 2.34}, {"member": "ZnS (F-43m)", "note": "It isn't settled in r²SCAN.", "HSE06": 2.02, "DD-RSH-CAM": 2.51}], "agreement": {"margin": 0.05, "all methods": {"on_each_member's_sign": {"agree": 9, "disagree": 0}, "on_each_pair's_order": {"agree": 32, "disagree": 0, "too_close_to_tell": 4}}, "DD-RSH-CAM against HSE06": {"on_each_member's_sign": {"agree": 9, "disagree": 0}, "on_each_pair's_order": {"agree": 32, "disagree": 0, "too_close_to_tell": 4}, "mean_difference": 0.227, "mean_absolute_difference_as_percent_of_the_mean_size": 19.5, "mean_absolute_difference_in_changes_between_members_as_percent_of_their_mean_size": 26.2}, "r²SCAN+rVV10 against HSE06": {"on_each_member's_sign": {"agree": 4, "disagree": 0}, "on_each_pair's_order": {"agree": 6, "disagree": 0}, "mean_difference": -0.01, "mean_absolute_difference_as_percent_of_the_mean_size": 6.2, "mean_absolute_difference_in_changes_between_members_as_percent_of_their_mean_size": 12.7}, "r²SCAN against HSE06": {"on_each_member's_sign": {"agree": 2, "disagree": 0}, "on_each_pair's_order": {"agree": 1, "disagree": 0}, "mean_difference": -0.05, "mean_absolute_difference_as_percent_of_the_mean_size": 2.8, "mean_absolute_difference_in_changes_between_members_as_percent_of_their_mean_size": 0.0}}}, {"quantity": "formation energy from the elements at 0 K, with the Fermi level in mid-gap, in eV", "methods_and_checks": ["The guest comes from its element at 0 K, and any atom that it replaces returns to its own, so no compound limits their chemical potentials. The Fermi level is in the middle of HSE06's gap, and each method has its own lowest charge there. The elements have r²SCAN's structures and magnetic orders in each method, but for weak moments and moves worth under 0.05 eV, and any change that r²SCAN found in a larger supercell is added in each. Unless it's noted otherwise, the r²SCAN and rev-vdW-DF2 values are VASP's, shifted by our DFT code's difference from it on single points in r²SCAN. The HSE06 value comes from the same code and supercells as its levels, with no dispersion forces. The rev-vdW-DF2 value comes from single points in VASP on r²SCAN's structures and spins, at each charge within 0.5 eV of the lowest in r²SCAN. HSE06's and rev-vdW-DF2's formation energies haven't been checked against measurements."], "members": [{"member": "PbS (Fm-3m)", "r²SCAN+rVV10": 2.89, "HSE06": 2.85, "rev-vdW-DF2": 2.58}, {"member": "MoS2 (P6_3/mmc)", "r²SCAN+rVV10": 2.96, "HSE06": 2.83, "rev-vdW-DF2": 2.72}, {"member": "MoS2 (R3m)", "note": "It has no larger supercell.", "r²SCAN+rVV10": 2.91, "HSE06": 2.79, "rev-vdW-DF2": 2.67}, {"member": "WS2 (P6_3/mmc)", "r²SCAN+rVV10": 3.29, "HSE06": 3.19, "rev-vdW-DF2": 3.1}, {"member": "Sb2S3 (Pnma)", "r²SCAN+rVV10": 1.65, "HSE06": 1.48, "rev-vdW-DF2": 1.51}, {"member": "CdS (F-43m)", "note": "The charge in mid-gap is 0 in r²SCAN, +2 in HSE06, 0 in rev-vdW-DF2.", "r²SCAN": 4.04, "HSE06": 4.12, "rev-vdW-DF2": 3.72}, {"member": "CdS (P6_3mc)", "note": "The charge in mid-gap is 0 in r²SCAN+rVV10, +1 in HSE06, +2 in rev-vdW-DF2.", "r²SCAN+rVV10": 4.11, "HSE06": 4.16, "rev-vdW-DF2": 3.73}, {"member": "Zn4SeS3 (P-43m)", "r²SCAN": 4.24, "HSE06": 4.43, "rev-vdW-DF2": 3.97}, {"member": "ZnS (F-43m)", "r²SCAN": 4.56, "rev-vdW-DF2": 4.3}], "agreement": {"margin": 0.1, "all methods": {"on_each_member's_sign": {"agree": 9, "disagree": 0}, "on_each_pair's_order": {"agree": 26, "disagree": 0, "too_close_to_tell": 4}}, "HSE06 against rev-vdW-DF2": {"on_each_member's_sign": {"agree": 8, "disagree": 0}, "on_each_pair's_order": {"agree": 24, "disagree": 0, "too_close_to_tell": 4}, "mean_difference": 0.231, "mean_absolute_difference_as_percent_of_the_mean_size": 8.0, "mean_absolute_difference_in_changes_between_members_as_percent_of_their_mean_size": 23.2}, "r²SCAN+rVV10 against rev-vdW-DF2": {"on_each_member's_sign": {"agree": 6, "disagree": 0}, "on_each_pair's_order": {"agree": 12, "disagree": 0, "too_close_to_tell": 3}, "mean_difference": 0.25, "mean_absolute_difference_as_percent_of_the_mean_size": 9.2, "mean_absolute_difference_in_changes_between_members_as_percent_of_their_mean_size": 12.3}, "r²SCAN against rev-vdW-DF2": {"on_each_member's_sign": {"agree": 3, "disagree": 0}, "on_each_pair's_order": {"agree": 3, "disagree": 0}, "mean_difference": 0.283, "mean_absolute_difference_as_percent_of_the_mean_size": 7.1, "mean_absolute_difference_in_changes_between_members_as_percent_of_their_mean_size": 10.3}}}]}